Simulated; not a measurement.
{"formula": "Y2NiRu3", "space_group": "R-3m", "property": "orbital make-up of the electronic states", "method": {"name": "r²SCAN, with Löwdin's projections of the states", "program": "our DFT code", "known_error": "In our tests on 61 crystals, our DFT code and VASP agreed within 0.05 eV on a centre and 1 point on a share nine times in ten, but another choice of orbitals often changes a share by 10 to 60% of itself, and typically moves a centre by 0.1 eV, or by 0.3 for an early metal's d and 0.7 for a metal's p."}, "notes": ["Our DFT code projects the states on free atoms' orbitals, made orthogonal by Löwdin's method, and our own script averages over energy, so counts and shares are approximate.", "A shell's centre is the mean energy of the middle 80% of its filled states, over all its element's atoms, and its marks are the means around their 10% and 90% points. Its count includes its share of the bonds, so a formally empty shell has one too.", "Energies are from the Fermi level, and states are counted down to −12 eV, or −17 for Y 4d. A shell may have gaps between its marks, so its centre is a mean and needn't be a level. Weight in a distant band can pull a mark far out, and the centre too.", "Densities of states are of both spins, and are converged to about 5%, except beside narrow peaks and in dips. Those at the Fermi level are averaged over about 0.1 eV, so beside a steep edge they take in its tail.", "The rest of the states lies in shells that aren't named, such as most elements' outer s, or in no orbital, as between the atoms. Most metals' empty p shells aren't projected on, so their neighbours' counts and shares take in part of that weight.", "The d shell of Y is wide enough to take in part of the neighbours' states, so its weight in the filled states and at the Fermi level can be too high."], "values": {"filled_shells": {"Y 4d": {"electrons_per_atom": 2.1, "centre_eV": -2.43, "lower_mark_eV": -4.4, "upper_mark_eV": -0.7}, "Ni 3d": {"electrons_per_atom": 8.8, "centre_eV": -1.87, "lower_mark_eV": -3.3, "upper_mark_eV": -0.8}, "Ru 4d": {"electrons_per_atom": 7.3, "centre_eV": -2.6, "lower_mark_eV": -4.4, "upper_mark_eV": -0.7}}, "states_at_the_fermi_level_per_eV_per_atom": 0.49, "mean_states_per_eV_per_atom_in_ranges_from_the_fermi_level": {"−1.5 to 0 eV": 1.16, "−0.3 to 0 eV": 0.56, "0 to 0.3 eV": 0.88, "0 to 1.5 eV": 0.86}, "shares_at_the_fermi_level_percent": {"Ru 4d": 69, "Y 4d": 15, "Ni 3d": 7, "the rest": 9}, "states_at_the_fermi_level_per_eV_per_atom_of_its_element": {"Y 4d": 0.22, "Ni 3d": 0.21, "Ru 4d": 0.67}}, "structure": {"cell": {"a": 5.214, "c": 12.998}, "sites": [["Y", "6c", 0, 0, 0.377], ["Ni", "3a", 0, 0, 0], ["Ru", "9d", 0.5, 0, 0.5]], "relaxed_in": "r²SCAN", "starting_structure": "a calculated one from the Materials Project"}, "ground_state": {"method": "r²SCAN", "program": "our DFT code", "energy_above_hull_meV_per_atom": 0, "magnetic_order": "none"}, "notes_on_the_results": {"notes": ["Within 1.5 eV of the Fermi level the density of states, per eV and atom and averaged over about 0.1 eV, is highest (1.70) at −0.70 eV. Within 1.5 eV of the Fermi level it is lowest (0.48) at −0.05 eV."]}, "run_times": {"this_property": ["Our DFT code, r²SCAN single point with density of states (6 atoms, 8×8×8 k-mesh, 16×16×16 k-mesh for the density of states): 11 s on 16 vCPUs (AMD EPYC)."]}}